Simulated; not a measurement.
{"formula": "Sc2Ni9Zn", "space_group": "P4/mmm", "property": "magnetocrystalline anisotropy and orbital moments", "method": {"name": "r²SCAN with spin–orbit coupling, in the projected form, by second variation, summed by tetrahedra, without the spins' canting", "program": "dft", "known_error": "On 20 ferromagnetic metals in our tests, given their measured structures and orders, it had the measured easy direction for 16 and the anisotropy constant within a factor of two for 10, but another order can reverse its sign. r²SCAN has no unique form for spins that can tilt. On 60 random magnets with small cells, in the DFT code but with smearing, older PAW data and coarser k-meshes, the spin–orbit part in its multicollinear form, which we trust less, differed from the projected form's by a median of 21%, and had the other sign for 6."}, "notes": ["The anisotropy field is 2K/M, the magnetic hardness is √(K/μ₀M²), and the bound on the energy product is for a coercivity as large as that field.", "The anisotropy is for 0 K, and includes the dipolar energy. We haven't tested the orbital moments against measurements.", "An element's sites are numbered as they come in the structure.", "The remaining notes are on the crystal's structure and ground state.", "r²SCAN can give a metal moments that are too large, or that the real one lacks, and can choose the wrong order."], "structure": {"cell": {"a": 3.65, "c": 10.751}, "sites": [["Sc", "2g", 0, 0, 0.3276], ["Ni", "1c", 0.5, 0.5, 0], ["Ni", "2e", 0, 0.5, 0.5], ["Ni", "2h", 0.5, 0.5, 0.3291], ["Ni", "4i", 0, 0.5, 0.1553], ["Zn", "1a", 0, 0, 0]], "relaxed_in": "r²SCAN", "starting_structure": "a calculated one from the Alexandria database"}, "values": {"anisotropy_constant_MJ_per_m3": 0.16, "anisotropy_energy_meV_per_magnetic_atom": 0.016, "easy_axis": "c", "direction_is_clear_of_the_k_point_error": true, "anisotropy_field_T": 1.9, "magnetic_hardness_parameter": 2.06, "bound_on_the_energy_product_kJ_per_m3": 10, "spin_magnetisation_T": 0.22, "orbital_moments_μB": {"spins along c": {"Sc": -0.002, "Ni1": 0.051, "Ni2": 0.019, "Ni3": 0.017, "Ni4": 0.029}, "spins along a": {"Sc": -0.002, "Ni1": 0.046, "Ni2": 0.019, "Ni3": 0.02, "Ni4": 0.025}}}, "ground_state": {"method": "r²SCAN", "program": "dft", "energy_above_hull_meV_per_atom": 52, "magnetic_order": "ferromagnetic"}, "notes_on_the_results": {"notes": ["Spin–orbit coupling is added to the collinear state by second variation. In r²SCAN the spin moments within atomic spheres are Sc −0.10, Ni1 0.57, Ni2 0.30, Ni3 0.31, Ni4 0.43 μB.", "The easy axis is c. Spins at right angles to it, along a, cost 0.0162 meV per magnetic atom more, so K = 0.163 MJ/m³, to within about 0.027 from the k-points and how they are summed.", "In meV per magnetic atom, the energy along a less that along c is made of +0.0111 from spin–orbit coupling in second variation with smearing, +0.0053 from removing the smearing and −0.0002 from the dipolar fields between the atoms (without a sample's shape). Half the change in each element's spin–orbit energy is Sc +0.0005, Ni +0.0097, Zn +0.0004. That splits what two elements cause together equally between them, and would add up to the first part if second order were exact.", "Orbital moments are means over a site's atoms, projected on orthogonalised (Löwdin) atomic orbitals, in second variation, and positive where parallel to the atom's spin.", "The dipolar part is summed over the spin density of the run without spin–orbit coupling. It leaves out each atom's field on itself, taking an atom to be all the points that lie nearest to it.", "In its projected form, r²SCAN sees the spin density only along the direction that is being tested, so a tilt of the spins away from that direction has no exchange field. Symmetry lets the spins cant when they lie along some of these directions. The projected form leaves out the energy of that canting, which can exceed the whole anisotropy, and reverse its sign.", "The finest k-mesh has 2,304 points. The directions' energies are summed on it by tetrahedra, which have no smearing but converge more slowly with the k-mesh. The density, the spin and orbital moments and the elements' shares have a Gaussian smearing of 0.1 eV. The PAW data and the cutoff, of 528 eV, are the defaults of the DFT code."]}, "run_times": {"this_property": ["r²SCAN single point (12 atoms, 288 k-points, spin-polarised): 21 s on 4 vCPUs (Intel Xeon).", "NumPy and SciPy, dipolar sum over the spin density: 5 s on 4 vCPUs (Intel Xeon).", "r²SCAN single point with force-theorem magnetic anisotropy, continued from the converged state (12 atoms, 288 k-points, 2,304-point k-mesh for the non-self-consistent bands, spin-polarised): 3.5 min on 4 vCPUs (Intel Xeon).", "Together these used 16 vCPU-minutes."]}}